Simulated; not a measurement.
{"formula": "C9H14Cl6N2O4", "space_group": "P2_1", "property": "relaxed structure and formation energy", "method": {"name": "r²SCAN+rVV10", "program": "dft", "known_error": "On molecular and organic crystals with hydrogen in our tests, none with a Hubbard U, it put 14 formation energies 0.1 eV per atom below their measured enthalpies, and made volumes 5% too small, on average. Its competing phases and elements may have used any of our builds. Put on one zero, their energies agreed within 0.13 meV per atom in nine of ten, but about one magnetic run in fifty ended in another state."}, "notes": ["The hull is built from a list of measured and predicted phases of these elements, in the same method. Most of those were relaxed by a learned potential and then loosely by DFT, which in a few left the potential's cell as it was.", "The formation energy leaves out zero-point energy, which matters with so much hydrogen, and in our tests those of compounds rich in N–H bonds lay 0.06 to 0.19 eV per atom below their measured enthalpies.", "The cohesive energy is relative to free atoms, and not to free molecules.", "An organic compound can lie far above the hull and still keep, since its bonds change only over high barriers.", "The groups are judged by their atoms' distances, and leave out bonds to metals.", "A label such as C1 counts that element's sites, in the structure's order.", "The formation energy is relative to graphite, H₂ molecules, O₂ molecules, N₂ molecules and Cl₂ molecules.", "Our list of phases has no other structure of this formula, so none was compared.", "In a crystal of molecules, the gap in r²SCAN+rVV10 was typically 35 to 45% narrower than by G₀W₀ in our tests."], "structure": {"cell": {"a": 6.284, "b": 18.909, "c": 6.79, "beta": 96.23}, "sites": [["C", "2a", 0.1306, 0, 0.153], ["C", "2a", 0.148, 0.5283, 0.3453], ["C", "2a", 0.1458, 0.65, 0.2216], ["C", "2a", 0.2475, 0.9302, 0.2377], ["C", "2a", 0.2563, 0.2232, 0.3173], ["C", "2a", 0.3504, 0.6353, 0.1301], ["C", "2a", 0.354, 0.5128, 0.2574], ["C", "2a", 0.364, 0.4357, 0.2026], ["C", "2a", 0.3622, 0.149, 0.3725], ["H", "2a", -0.0128, 0.6123, 0.4563], ["H", "2a", 0.0053, 0.6386, 0.117], ["H", "2a", 0.0083, 0.5155, 0.2413], ["H", "2a", 0.1412, 0.4982, 0.4808], ["H", "2a", 0.1408, 0.7052, 0.268], ["H", "2a", 0.2365, 0.4219, 0.087], ["H", "2a", 0.2559, 0.6162, 0.509], ["H", "2a", 0.2418, 0.5452, -0.0313], ["H", "2a", 0.3452, 0.4037, 0.3329], ["H", "2a", 0.3552, 0.6655, 0.9944], ["H", "2a", 0.4917, 0.6482, 0.2318], ["H", "2a", 0.4911, 0.5279, 0.3624], ["H", "2a", 0.5092, 0.5494, 0.02], ["H", "2a", 0.5172, 0.4222, 0.1519], ["O", "2a", 0.0531, 0.5087, 0.7991], ["O", "2a", 0.2285, 0.0359, 0.0387], ["O", "2a", 0.2621, 0.1099, 0.4774], ["O", "2a", 0.4572, 0.6403, 0.6824], ["N", "2a", 0.1327, 0.6041, 0.3977], ["N", "2a", 0.3654, 0.5591, 0.0788], ["Cl", "2a", 0.0285, 0.7193, 0.7174], ["Cl", "2a", 0.1631, 0.9017, 0.4654], ["Cl", "2a", 0.1759, 0.8627, 0.0546], ["Cl", "2a", 0.3371, 0.2778, 0.529], ["Cl", "2a", 0.3473, 0.2608, 0.1028], ["Cl", "2a", 0.4711, 0.4412, 0.7331]], "relaxed_in": "r²SCAN+rVV10", "before_relaxation": {"source": "a measured one from the Crystallography Open Database", "space_group": "P2_1", "cell": {"a": 6.337, "b": 19.79, "c": 6.947, "beta": 95.21}, "sites": [["C", "2a", 0.1301, 0, 0.13], ["C", "2a", 0.1475, 0.537, 0.3615], ["C", "2a", 0.1469, 0.6499, 0.2136], ["C", "2a", 0.238, 0.933, 0.2148], ["C", "2a", 0.265, 0.2298, 0.3296], ["C", "2a", 0.3473, 0.6321, 0.1209], ["C", "2a", 0.3512, 0.5182, 0.2738], ["C", "2a", 0.3564, 0.4437, 0.2312], ["C", "2a", 0.3636, 0.1584, 0.3843], ["H", "2a", 0.0139, 0.6207, 0.4466], ["H", "2a", 0.024, 0.6397, 0.1248], ["H", "2a", 0.0267, 0.523, 0.2749], ["H", "2a", 0.1414, 0.5132, 0.483], ["H", "2a", 0.1455, 0.698, 0.2415], ["H", "2a", 0.2406, 0.4323, 0.138], ["H", "2a", 0.2437, 0.6235, 0.4817], ["H", "2a", 0.2529, 0.5455, 0.004], ["H", "2a", 0.3439, 0.4187, 0.3481], ["H", "2a", 0.348, 0.6553, 0.998], ["H", "2a", 0.47, 0.647, 0.2037], ["H", "2a", 0.473, 0.53, 0.3647], ["H", "2a", 0.4825, 0.5488, 0.0385], ["H", "2a", 0.4879, 0.4325, 0.1803], ["O", "2a", 0.0493, 0.5105, 0.8215], ["O", "2a", 0.2324, 0.0329, 0.0193], ["O", "2a", 0.2588, 0.1226, 0.4854], ["O", "2a", 0.457, 0.6481, 0.6689], ["N", "2a", 0.1359, 0.611, 0.3958], ["N", "2a", 0.3605, 0.5583, 0.0897], ["Cl", "2a", 0.0125, 0.7277, 0.7061], ["Cl", "2a", 0.15, 0.9086, 0.4381], ["Cl", "2a", 0.1744, 0.8683, 0.0424], ["Cl", "2a", 0.3404, 0.2827, 0.5279], ["Cl", "2a", 0.3599, 0.2637, 0.1185], ["Cl", "2a", 0.4815, 0.441, 0.7532]]}}, "values": {"formation_energy_eV_per_atom": -0.437, "energy_above_hull_meV_per_atom": 232, "cohesive_energy_eV_per_atom": 4.18, "band_gap_eV": 4.3, "gap_is_direct": false, "least_direct_gap_eV": 4.38, "density_g_per_cm3": 1.77, "volume_Å3_per_atom": 11.46, "magnetic_order": "none", "covalent_groups_of_non_metals_per_formula_unit": {"C2Cl3O2": 2, "C5H14N2": 1}, "dimensions_of_bonding": 0, "is_polar": true, "nearest_neighbours_Å": {"H–N": 1.04, "C–H": 1.09, "C–O": 1.24, "C–C": 1.51, "C–Cl": 1.77}, "neighbours": {"C1 and C9": "2 O at 1.24 Å (129° apart) and 1 C at 1.58 to 1.59 Å", "C2, C3 and C6": "2 H at 1.09 Å (109° apart), 1 N at 1.48 to 1.49 Å and 1 C at 1.51 Å (N–C–C 110 to 111°)", "C4 and C5": "1 C at 1.58 to 1.59 Å and 3 Cl at 1.77 to 1.81 Å", "C7": "1 H at 1.09 Å, 1 N at 1.50 Å and 2 C at 1.51 Å", "C8": "3 H at 1.09 Å and 1 C at 1.51 Å", "H1, H7 and H8": "1 N at 1.05 Å, facing 1 O at 1.68 to 1.71 Å (N–H···O 168 to 177°)", "H2, H3, H4, H5, H6, H9, H10, H11, H12 and H14": "1 C at 1.09 Å", "H13": "1 N at 1.04 Å, facing 1 O at 1.76 Å (N–H···O 170°)", "O1, O2, O3 and O4": "1 C at 1.24 Å", "N1 and N2": "2 H at 1.04 to 1.05 Å (107 to 108° apart) and 2 C at 1.48 to 1.50 Å (C–N–C 111°)", "Cl1, Cl2, Cl3, Cl4, Cl5 and Cl6": "1 C at 1.77 to 1.81 Å"}, "lowest_mixture_of_other_formulas": [{"formula": "NH4(HCl)3Cl", "space_group": "R3c", "share_of_atoms": 0.343, "formation_energy_eV_per_atom": -0.674, "structure_is_by_analogy": true}, {"formula": "C", "share_of_atoms": 0.214}, {"formula": "NH4Cl", "space_group": "P-43m", "share_of_atoms": 0.171, "formation_energy_eV_per_atom": -0.706, "structure_is_from": "the Materials Project"}, {"formula": "(H3O)Cl", "space_group": "R3m", "share_of_atoms": 0.143, "formation_energy_eV_per_atom": -0.969, "structure_is_from": "the Materials Project"}, {"formula": "CO2", "space_group": "Pa-3", "share_of_atoms": 0.129, "formation_energy_eV_per_atom": -1.384, "structure_is_from": "the Materials Project"}], "energy_above_that_mixture_meV_per_atom": 232}, "measured": ["Measured at an unlisted temperature: a = 6.337 Å, b = 19.790 Å, c = 6.947 Å and β = 95.21° (Cai et al., Journal of Materials Chemistry, 2010; COD 7212355). The relaxed volume is 7.6% smaller. In the measured cell, the relaxed fractional coordinates put every atom but H within 0.23 Å of its measured place, and every H within 0.38 Å. A measured place of H is often rough, above all where it was found with X-rays, which hardly see H and put it too near the atom that it is bonded to.", "Measured: volume 12.39 Å³/atom (293 K, diffraction)."], "notes_on_the_results": {"notes": ["DFT reaches this structure both by itself and after a learned potential has taken the relaxation's first steps. No distortion of lower symmetry was looked for, except any that an order of spins or orbitals brings, so the crystal may be unstable against one.", "Its volume ends 8% smaller than in the measured structure from which it began. The calculation leaves out thermal and zero-point expansion.", "The strongest bonds, judged by their lengths, form separate C₅H₁₄N₂ and C₂O₂Cl₃ groups, and the shortest contact between those is H–O at 1.68 Å. Between atoms other than H it is O–N at 2.71 Å.", "No moments survive from a start with parallel spins.", "The band gap is indirect, from the zone-boundary point k = (0.5, 0, −0.5) to a point near k = (0.17, 0, −0.02). The least direct gap lies at the zone-boundary point k = (0.5, 0, 0). Here k is in the reciprocal axes of the conventional cell."]}, "run_times": {"relaxation_and_ground_state": ["The learned potential PET-MAD, first guess at the structure, which DFT may not use (70 atoms): 52 s on 4 vCPUs (AMD EPYC).", "r²SCAN+rVV10 single point, 2 runs (70 atoms, 12 k-points, spin-polarised): 45 to 54 s each on 16 vCPUs (Intel Xeon).", "r²SCAN+rVV10 relaxation, 5 runs (70 atoms): from 11 s (12 k-points, 2 steps) to 69 s (12 k-points, 11 steps) on 16 vCPUs, summing to 3.0 min.", "r²SCAN+rVV10 single point with band energies, 2 runs (70 atoms, 12 k-points): 43 s (bands at 42 k-points) and 77 s (bands at 44 k-points) on 16 vCPUs.", "Together these used 1.8 vCPU-hours."]}}